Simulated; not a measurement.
{"formula": "Ca2MnVO6", "space_group": "P2_1/m", "property": "surface energy and band edges", "of": {"face": "(0 0 1)", "terminations": ["half a plane of O, with 2 O at 0.57 Å and Ca at 1.28 Å beneath it as cut", "half a plane of O, with Ca at 0.90 Å beneath it as cut"]}, "method": {"name": "r²SCAN+U (U = 1.7 eV on Mn and 1 eV on V) on a slab", "program": "dft"}, "notes": ["The cut leaves half of one plane on each side, and a face that ends in a whole plane can have very different values.", "The cut breaks 17.7 Ca–O (2.38 to 2.61 Å), 7.6 Mn–O (1.95 to 2.20 Å) and 2.5 V–O (1.89 Å) bonds per nm², for the two new faces together.", "The slab's two sides differ, so its energy and stress are their means, and any pair of numbers is in the order of the terminations.", "In the slab, the orbitals that have a U started from the crystal's own filling. The free atoms were slightly shaken. The outer ions' other fillings weren't searched, and one may lie lower.", "The slab is bare and stoichiometric. A learned potential (PET-OMat) chose its cut and starting positions, from which r²SCAN+U relaxed it, with its middle held.", "The remaining notes are on the crystal's structure and ground state.", "In our tests on oxides, the gap in r²SCAN with a U missed measured ones by 0.5 eV on average, and was about as often too wide as too narrow.", "r²SCAN+U can choose the wrong magnetic order, or give one to a crystal that really has none."], "caution": "Some of these results are doubtful; see the notes after them.", "values": {"mean_surface_energy_J_per_m2": null, "ionisation_energy_eV": null, "electron_affinity_eV": null}, "structure": {"cell": {"a": 5.352, "b": 7.405, "c": 5.499, "beta": 93.03}, "sites": [["Ca", "2e", 0.0052, 0.25, 0.4448], ["Ca", "2e", 0.4903, 0.25, 0.9519], ["Mn", "2a", 0, 0, 0], ["V", "2d", 0.5, 0, 0.5], ["O", "2e", 0.5794, 0.25, 0.5197], ["O", "2e", 0.9226, 0.25, 0.0143], ["O", "4f", 0.2293, 0.0395, 0.6846], ["O", "4f", 0.2985, 0.041, 0.2118]], "relaxed_in": "r²SCAN+U (U = 1.7 eV on Mn and 1 eV on V)", "starting_structure": "a guess, made by putting other elements into a known structure and scaling its cell", "slab": {"atoms": 40, "thickness_A": 11.0, "surface_cell": {"a": 5.35, "b": 7.4, "gamma": 90.0}}}, "ground_state": {"method": "r²SCAN+U", "program": "dft", "energy_above_hull_meV_per_atom": 65, "magnetic_order": "antiferromagnetic"}, "notes_on_the_results": {"notes": ["The slab, or the cell that it's set against, may not have kept the crystal's state of spins and orbitals. So its figures are unreliable, and none is given as a value."], "on_the_method": {"known_error": "None applies, since it gives no value."}}, "run_times": {"this_property": ["The learned potential PET-OMat, first guess at the structure, which DFT may not use (40 atoms): 9 s on 4 vCPUs (AMD EPYC).", "The learned potential PET-OMat, screening and relaxations of candidate slabs, 4 runs: from 93 s (at most 96 atoms, 1 face) to 11 min (at most 200 atoms, 9 faces) on 16 vCPUs, summing to 19 min.", "r²SCAN+U relaxation in a fixed cell, 10 runs (spin-polarised): from 1.8 min (40 atoms, 15 k-points, cell with vacuum, 7 steps) to 22 min (160 atoms, 4 k-points, cell with vacuum, 21 steps) on 16 vCPUs, summing to 86 min.", "r²SCAN+U single point, 11 runs (spin-polarised): from 34 s (40 atoms, 90 k-points) to 9.2 min (160 atoms, 9 k-points, cell with vacuum) on 16 vCPUs (AMD EPYC), summing to 42 min.", "r²SCAN+U single point, 2 runs (240 atoms, 9 k-points, spin-polarised, cell with vacuum): 11 min each on 32 vCPUs.", "r²SCAN+U single point with band energies, 2 runs (240 atoms, 9 k-points, bands at 14 k-points, spin-polarised, cell with vacuum): 16 to 29 min each on 32 vCPUs.", "r²SCAN+U single point with band energies, 3 runs (spin-polarised): from 14 s (40 atoms, 16 k-points, bands at 1 k-point) to 8.5 min (120 atoms, 18 k-points, bands at 22 k-points, cell with vacuum) on 16 vCPUs (AMD EPYC), summing to 9.0 min.", "HSE06 single point with band energies (40 atoms, 16 k-points, bands at 4 k-points, spin-polarised): 2.2 min on 16 vCPUs (AMD EPYC).", "HSE06 single point (80 atoms, 6 k-points, spin-polarised, cell with vacuum): 73 min on 32 vCPUs (AMD EPYC).", "r²SCAN+U single point, with its SCF unconverged, 2 runs (80 atoms, 24 k-points, spin-polarised, cell with vacuum): 79 to 85 min each on 16 vCPUs (AMD EPYC).", "r²SCAN+U single point, with its SCF unconverged (80 atoms, 24 k-points, spin-polarised, cell with vacuum): 1.9 h on 32 vCPUs (Intel Xeon).", "Together these used 222 vCPU-hours.", "These runs were for 5 cuts of its faces together."]}}